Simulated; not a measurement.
{"material": "amorphous SiO₂/largely crystalline HfO₂ with an oxide layer of 50% Be and 50% Nb", "family": "dipole layers between amorphous silica and largely crystalline hafnia", "design": {"dopant": "Nb", "codopant": "Be", "share": 50}, "added_cations_1e14_per_cm2": {"Be": 3.63, "Nb": 3.63}, "method": "Learned potentials made this structure. NEP89 quenched the two films, and PET-MAD relaxed them, and then, with every mass set to 25 u, melted the middle of the stack at 5000 K, held it at 3200 K for 4.5 ps, cooled it to 1400 K in 9 ps and then to 100 K, and relaxed it. r²SCAN at 500 eV (PAW, Γ point, dipole correction) then relaxed it for up to 12 steps, towards 0.12 eV/Å. Atoms tagged 0 stayed where the potentials put them, and those tagged 2 moved as one body. The undoped stacks' and crystalline oxides' values were calculated beforehand in the DFT code, with the same PAW files. A threshold shift is the vacuum step of a blank, which is the same stack with a layer of HfO₂, less this stack's.", "check_against_measurements": "This method missed its check: for six elements, differences between mean shifts were 0.32 V off, where 0.25 was allowed and predicting no change gives 0.44. That supports a large change's direction, and not its size. The other quantities are unchecked. No measured shift was compared for Be. No measured shift was compared for Nb.", "limits": "There is no silicon channel, gate metal or fixed charge, and the layer was put at the interface by hand. The potentials have no explicit long-range electrostatics. PET-MAD's energies favour large dipoles more than r²SCAN's do, so it probably exaggerates differences between layers. The slab's free faces can set its gap. The melt's height is fixed by an assumed volume for each oxide, which the added thickness mostly repeats.", "note": "This is one small glass. Its step scatters from glass to glass by 0.6 to 1.2 V, depending on the layer, so only the mean of many is a prediction. A state's shares are as the DFT code divides it among the atoms, and another division would give other shares.", "zero_of_the_shifts": "The blank only adds HfO₂ to HfO₂, which should shift nothing, yet its vacuum step lies 0.26 ± 0.05 V from that of the stack with no layer, for an unknown cause. So the zero of these shifts is unsure by about that much, and those from the blank were mostly more negative than the measured ones. This layer's mean shift is negative from the blank and positive from the stack with no layer, so the calculation doesn't show which way it moves a threshold.", "threshold_shift_of_all_cells_V": {"mean": -0.103, "standard_error": 0.074, "cells": 126, "mean_from_the_stack_with_no_layer": 0.166}, "r2SCAN": {"vacuum_step_hafnia_less_silica_eV": -0.864, "slab_gap_eV": 2.984, "highest_filled_state_shares": {"O": 0.95, "Si": 0.0, "Hf": 0.05, "Be": 0.0, "Nb": 0.0}, "lowest_empty_state_shares": {"O": 0.31, "Si": 0.01, "Hf": 0.02, "Be": 0.0, "Nb": 0.66}, "threshold_shift_V": -0.112, "largest_force_left_eV_per_angstrom": 0.348, "dopants": {"Be": {"effective_coordination_number": 3.17, "oxygen_bond_angstrom": 1.561, "share_of_its_oxygens_on_Si": 0.33, "share_of_its_oxygens_on_Hf": 0.75}, "Nb": {"effective_coordination_number": 3.87, "oxygen_bond_angstrom": 1.878, "share_of_its_oxygens_on_Si": 0.27, "share_of_its_oxygens_on_Hf": 0.47}}, "Si_O_Si_bridges": 41, "oxygens_on_one_Si": 14, "O_O_bonds": 0}, "structure_from_the_learned_potentials": {"cell_angstrom": [10.5, 10.5, 29.0], "elements": "O O O O O O Si O Si Si Si O O O O O Si Si Si O O O O O O Si Si Si O O O Si O O O O Si O O O O Si O O O O Si Si O O Si Si O O Si O O O O O Si Si Si Si O O O Si O O O Si O O Hf O O Hf O Hf O O O Hf O Hf O O O O Hf O Hf Hf Hf Hf O O O O O O Hf O O O Hf O Hf O O O O Hf O O Hf Hf O O O Hf O O Hf O Hf O O O Hf Hf O O O Hf Hf O O O O Hf O O Be Be O Be O O Nb Be O O O O O O O O O O O Nb Nb Nb", "tags": "1011100110110100010100100110001000010111100100001000111100111110010101012111221222212211122121112112112221111211222212122112211221112212211122211111111111111111111111", "positions_angstrom": [[8.046, 2.653, 10.023], [5.072, 6.774, 6.6], [5.3, 6.652, 10.182], [8.843, 4.321, 12.035], [1.403, 8.304, 11.954], [7.881, 7.636, 6.263], [1.552, 8.604, 6.605], [5.576, 9.51, 11.086], [4.055, 5.661, 9.95], [4.148, 9.952, 6.438], [7.161, 9.529, 10.79], [2.839, 6.374, 10.715], [2.979, 3.093, 6.507], [3.127, 2.69, 12.334], [3.766, 5.393, 8.33], [9.77, 1.144, 8.695], [4.413, 2.364, 6.739], [5.027, 9.447, 12.613], [8.202, 1.289, 9.098], [4.385, 4.3, 10.787], [1.189, 4.68, 8.089], [5.832, 3.13, 6.431], [1.78, 0.478, 12.392], [2.469, 7.542, 7.47], [9.342, 5.638, 5.542], [1.425, 6.797, 11.369], [3.251, 1.122, 12.015], [9.357, 4.074, 5.988], [6.7, 7.83, 8.454], [0.802, 9.751, 7.469], [0.541, 6.823, 10.038], [0.252, 5.694, 8.95], [4.373, 0.968, 5.89], [9.897, 6.681, 7.95], [2.63, 5.498, 6.007], [7.532, 5.412, 9.911], [3.447, 0.871, 8.892], [7.882, 10.352, 11.966], [0.529, 10.042, 10.222], [5.373, 3.652, 13.298], [4.358, 6.491, 18.218], [7.42, 2.819, 6.711], [1.883, 1.278, 8.708], [3.419, 5.306, 13.096], [0.444, 3.66, 5.9], [4.423, 2.023, 8.327], [1.805, 4.212, 6.632], [0.62, 0.262, 8.708], [7.626, 7.957, 10.763], [3.784, 10.035, 8.03], [9.432, 7.019, 6.409], [6.34, 7.835, 6.877], [4.341, 0.384, 12.947], [9.945, 4.527, 9.73], [6.846, 6.884, 9.801], [3.984, 8.241, 12.789], [8.34, 2.939, 5.302], [7.462, 1.465, 7.644], [6.209, 9.084, 13.652], [3.613, 0.761, 10.489], [4.093, 4.004, 12.365], [8.539, 4.196, 10.426], [2.724, 9.059, 16.442], [3.541, 6.37, 7.055], [8.438, 3.956, 7.386], [7.544, 10.39, 9.504], [2.795, 9.296, 5.733], [5.527, 4.289, 14.811], [5.598, 9.187, 6.313], [10.204, 9.941, 13.057], [0.24, 7.899, 5.866], [0.782, 9.773, 11.807], [7.821, 3.056, 21.679], [1.836, 7.855, 17.183], [2.657, 6.588, 19.589], [6.125, 2.808, 17.985], [7.82, 10.057, 21.68], [3.982, 1.302, 22.177], [9.82, 7.986, 16.449], [1.317, 6.551, 23.272], [7.864, 1.304, 23.637], [10.349, 6.553, 21.878], [10.348, 3.053, 21.88], [7.467, 3.027, 19.601], [2.612, 4.802, 23.648], [1.317, 3.051, 23.272], [6.453, 5.006, 19.407], [1.401, 5.172, 16.871], [8.942, 1.441, 19.914], [7.864, 4.804, 23.635], [6.572, 3.051, 23.266], [3.808, 8.379, 20.001], [9.234, 4.802, 22.164], [4.858, 1.304, 18.408], [4.135, 7.003, 14.27], [7.444, 10.034, 19.56], [0.171, 1.302, 23.692], [0.807, 10.442, 18.584], [9.056, 8.23, 19.946], [5.425, 1.301, 23.698], [5.734, 5.9, 14.629], [4.028, 4.166, 15.56], [1.318, 10.051, 23.272], [0.17, 4.803, 23.694], [2.571, 6.555, 21.69], [1.002, 5.543, 19.464], [10.36, 4.638, 18.257], [1.9, 9.824, 15.332], [0.658, 0.762, 14.543], [10.347, 10.051, 21.881], [3.685, 1.035, 19.974], [10.154, 0.882, 16.143], [5.095, 10.052, 21.885], [6.571, 6.551, 23.266], [2.612, 1.305, 23.649], [5.424, 8.301, 23.697], [5.339, 8.206, 17.735], [9.234, 1.302, 22.165], [10.023, 2.448, 13.796], [2.569, 3.056, 21.689], [7.822, 6.556, 21.679], [7.848, 6.45, 19.578], [3.43, 2.46, 17.507], [2.612, 8.304, 23.646], [3.984, 8.301, 22.175], [5.978, 10.148, 18.016], [10.318, 8.646, 18.356], [5.424, 4.802, 23.697], [7.864, 8.303, 23.634], [2.242, 6.667, 14.821], [2.484, 9.892, 19.643], [9.936, 1.373, 17.986], [0.17, 8.3, 23.694], [5.095, 3.052, 21.885], [8.977, 4.651, 19.996], [6.571, 10.05, 23.267], [9.235, 8.302, 22.164], [8.948, 6.116, 17.863], [6.378, 1.277, 19.914], [8.573, 3.087, 17.782], [5.096, 6.551, 21.883], [3.982, 4.801, 22.176], [2.569, 10.058, 21.69], [3.835, 4.978, 20.079], [4.964, 5.35, 19.142], [1.724, 6.553, 16.258], [8.061, 0.178, 14.949], [1.925, 5.508, 13.721], [8.797, 10.043, 18.112], [1.224, 4.307, 14.416], [10.011, 4.245, 13.62], [7.179, 3.169, 16.911], [2.08, 2.032, 15.166], [9.144, 5.198, 15.062], [0.867, 5.785, 12.515], [0.77, 2.886, 17.782], [6.754, 3.652, 15.583], [4.123, 8.314, 15.914], [3.424, 9.888, 17.71], [1.264, 8.222, 19.726], [6.58, 8.071, 19.374], [8.464, 7.694, 14.188], [6.862, 7.465, 16.673], [2.422, 3.412, 16.305], [8.124, 9.542, 13.677], [8.482, 6.881, 15.858]]}, "structure_after_r2SCAN": {"cell_angstrom": [10.5, 10.5, 29.0], "elements": "O O O O O O Si O Si Si Si O O O O O Si Si Si O O O O O O Si Si Si O O O Si O O O O Si O O O O Si O O O O Si Si O O Si Si O O Si O O O O O Si Si Si Si O O O Si O O O Si O O Hf O O Hf O Hf O O O Hf O Hf O O O O Hf O Hf Hf Hf Hf O O O O O O Hf O O O Hf O Hf O O O O Hf O O Hf Hf O O O Hf O O Hf O Hf O O O Hf Hf O O O Hf Hf O O O O Hf O O Be Be O Be O O Nb Be O O O O O O O O O O O Nb Nb Nb", "tags": "1011100110110100010100100110001000010111100100001000111100111110010101012111221222212211122121112112112221111211222212122112211221112212211122211111111111111111111111", "positions_angstrom": [[8.039, 2.651, 10.008], [5.072, 6.774, 6.6], [5.363, 6.611, 10.173], [8.989, 4.12, 12.036], [1.593, 8.265, 11.866], [7.881, 7.636, 6.263], [1.552, 8.604, 6.605], [5.692, 9.486, 11.187], [4.14, 5.602, 9.925], [4.148, 9.952, 6.438], [7.267, 9.514, 10.861], [2.933, 6.281, 10.711], [2.979, 3.093, 6.507], [3.253, 2.575, 12.231], [3.766, 5.393, 8.33], [9.77, 1.144, 8.695], [4.413, 2.364, 6.739], [5.12, 9.36, 12.698], [8.202, 1.289, 9.098], [4.515, 4.202, 10.671], [1.189, 4.68, 8.089], [5.832, 3.13, 6.431], [1.801, 0.412, 12.258], [2.469, 7.542, 7.47], [9.342, 5.638, 5.542], [1.538, 6.727, 11.358], [3.307, 1.004, 11.958], [9.357, 4.074, 5.988], [6.7, 7.83, 8.454], [0.802, 9.751, 7.469], [0.604, 6.78, 10.054], [0.252, 5.694, 8.95], [4.373, 0.968, 5.89], [9.897, 6.681, 7.95], [2.63, 5.498, 6.007], [7.591, 5.402, 9.985], [3.447, 0.871, 8.892], [8.053, 10.269, 12.037], [0.508, 9.975, 10.182], [5.61, 3.434, 13.097], [4.597, 5.774, 17.939], [7.42, 2.819, 6.711], [1.883, 1.278, 8.708], [3.627, 5.092, 13.017], [0.444, 3.66, 5.9], [4.423, 2.023, 8.327], [1.805, 4.212, 6.632], [0.62, 0.262, 8.708], [7.709, 7.942, 10.742], [3.784, 10.035, 8.03], [9.432, 7.019, 6.409], [6.34, 7.835, 6.877], [4.266, 0.217, 12.97], [9.959, 4.51, 9.708], [6.904, 6.875, 9.801], [4.284, 8.001, 12.862], [8.34, 2.939, 5.302], [7.462, 1.465, 7.644], [6.312, 9.285, 13.772], [3.696, 0.645, 10.45], [4.291, 3.827, 12.241], [8.588, 4.156, 10.448], [3.098, 8.722, 16.26], [3.541, 6.37, 7.055], [8.438, 3.956, 7.386], [7.573, 10.403, 9.57], [2.795, 9.296, 5.733], [5.834, 3.952, 14.659], [5.598, 9.187, 6.313], [10.326, 9.739, 13.062], [0.24, 7.899, 5.866], [0.82, 9.661, 11.74], [8.137, 2.459, 21.424], [2.129, 7.603, 17.001], [2.874, 5.824, 19.32], [6.463, 2.153, 17.681], [8.136, 9.46, 21.425], [4.298, 0.706, 21.921], [10.173, 7.575, 16.174], [1.633, 5.954, 23.016], [8.18, 0.708, 23.382], [10.665, 5.956, 21.623], [10.664, 2.456, 21.625], [7.742, 2.482, 19.336], [2.928, 4.205, 23.393], [1.633, 2.454, 23.017], [6.768, 4.427, 19.117], [1.91, 4.892, 17.012], [9.234, 0.881, 19.656], [8.18, 4.207, 23.38], [6.888, 2.454, 23.011], [4.132, 7.758, 19.59], [9.55, 4.206, 21.909], [5.16, 0.711, 18.204], [4.421, 6.647, 14.239], [7.748, 9.493, 19.356], [0.487, 0.705, 23.437], [1.049, 9.917, 18.502], [9.308, 7.736, 19.739], [5.741, 0.704, 23.442], [6.067, 5.579, 14.574], [4.352, 3.814, 15.416], [1.634, 9.454, 23.017], [0.486, 4.206, 23.439], [2.887, 5.958, 21.435], [1.384, 4.576, 19.586], [10.7, 4.11, 18.201], [2.41, 9.503, 15.062], [1.062, 0.418, 14.452], [10.663, 9.455, 21.626], [3.977, 0.43, 19.762], [10.487, 0.165, 15.969], [5.411, 9.455, 21.63], [6.887, 5.954, 23.01], [2.928, 0.708, 23.394], [5.74, 7.704, 23.442], [5.505, 7.583, 17.94], [9.55, 0.705, 21.909], [10.248, 2.164, 13.837], [2.885, 2.46, 21.434], [8.138, 5.959, 21.424], [8.121, 5.966, 19.253], [3.771, 2.077, 17.406], [2.928, 7.707, 23.391], [4.3, 7.705, 21.92], [6.255, 9.51, 17.853], [10.583, 8.056, 18.147], [5.74, 4.205, 23.442], [8.18, 7.706, 23.379], [2.521, 6.358, 14.791], [2.737, 9.303, 19.407], [10.229, 0.82, 17.775], [0.486, 7.704, 23.439], [5.411, 2.455, 21.63], [9.228, 4.106, 19.723], [6.887, 9.454, 23.011], [9.551, 7.705, 21.909], [9.689, 5.877, 17.866], [6.654, 0.73, 19.7], [8.89, 2.547, 17.533], [5.412, 5.954, 21.628], [4.298, 4.204, 21.921], [2.885, 9.461, 21.435], [4.175, 4.334, 19.845], [5.263, 4.675, 18.855], [2.037, 6.233, 16.218], [8.104, 0.375, 15.002], [2.111, 5.312, 13.651], [9.077, 9.495, 17.873], [1.405, 4.096, 14.338], [10.205, 3.938, 13.586], [7.502, 2.581, 16.62], [2.383, 1.778, 15.022], [9.317, 4.947, 14.988], [1.043, 5.713, 12.512], [1.049, 2.412, 17.456], [7.06, 3.232, 15.35], [4.494, 7.871, 15.919], [3.671, 9.626, 17.519], [1.56, 7.537, 19.479], [6.797, 7.578, 19.49], [8.244, 7.709, 14.447], [7.323, 6.63, 17.2], [2.784, 3.053, 16.265], [8.213, 9.622, 13.844], [8.704, 6.559, 15.814]]}, "run_times": ["melt and quench of 2 cells with the learned potential PET-MAD, 64 runs (166 atoms): 3,505 to 8,430 s each on 4 vCPUs (AMD EPYC).", "r²SCAN relaxation, 128 runs (166 atoms): 115 to 928 s each on 16 vCPUs (AMD EPYC, Intel Xeon).", "HSE06 single point, 4 runs (166 atoms): 408 to 660 s each on 16 vCPUs (AMD EPYC, Intel Xeon)."]}